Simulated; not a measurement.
{"formula": "Ti2NbRh", "space_group": "P4/mmm", "property": "relaxed structure and formation energy", "method": {"name": "r²SCAN", "program": "dft", "known_error": "On alloys and other crystals with few anions or none in our tests, it missed measured formation enthalpies by 0.05 eV per atom and volumes by 1.5% on average. Its competing phases and elements may have used any of our builds. Put on one zero, their energies agreed within 0.13 meV per atom in nine of ten, but about one magnetic run in fifty ended in another state."}, "notes": ["A learned potential took the relaxation's first steps, and DFT finished it. No distortion of lower symmetry was looked for, except any that an order of spins or orbitals brings, so the crystal may be unstable against one.", "The hull is built from a list of measured and predicted phases of these elements, in the same method. Most of those were relaxed by a learned potential and then loosely by DFT, which in a few left the potential's cell as it was.", "In our tests the cohesive energies of 22 transition metals missed by 0.4 eV per atom on average, and a compound carries its elements' errors in proportion.", "The states at the Fermi level are averaged over about 0.1 eV.", "The formation energy is relative to ω-Ti (lower in r²SCAN than its usual form), bcc Nb and fcc Rh.", "Our list of phases has no other structure of this formula, so none was compared."], "structure": {"cell": {"a": 3.112, "c": 6.586}, "sites": [["Ti", "2g", 0, 0, 0.2633], ["Nb", "1c", 0.5, 0.5, 0], ["Rh", "1d", 0.5, 0.5, 0.5]], "relaxed_in": "r²SCAN", "before_relaxation": {"source": "a calculated one from the Alexandria database", "space_group": "P4/mmm", "cell": {"a": 3.133, "c": 6.589}, "sites": [["Ti", "2g", 0, 0, 0.2619], ["Nb", "1c", 0.5, 0.5, 0], ["Rh", "1d", 0.5, 0.5, 0.5]]}}, "values": {"formation_energy_eV_per_atom": -0.451, "energy_above_hull_meV_per_atom": 49, "cohesive_energy_eV_per_atom": 5.76, "band_gap_eV": 0.0, "states_at_fermi_level_per_eV_per_atom": 1.02, "unenhanced_sommerfeld_coefficient_mJ_per_K2_per_mol_of_atoms": 2.41, "density_g_per_cm3": 7.59, "volume_Å3_per_atom": 15.95, "magnetic_order": "none", "dimensions_of_bonding": 3, "is_polar": false, "nearest_neighbours_Å": {"Ti–Rh": 2.7, "Ti–Nb": 2.8}, "neighbours": {"Ti": "4 Rh at 2.70 Å, 4 Nb at 2.80 Å and 6 Ti (4 at 3.11, 1 at 3.12 and 1 at 3.47 Å)", "Nb": "8 Ti at 2.80 Å, 4 Nb at 3.11 Å and 2 Rh at 3.29 Å", "Rh": "8 Ti at 2.70 Å, 4 Rh at 3.11 Å and 2 Nb at 3.29 Å"}, "lowest_mixture_of_other_formulas": [{"formula": "Ti2Rh", "space_group": "I4/mmm", "share_of_atoms": 0.75, "formation_energy_eV_per_atom": -0.667, "structure_is_from": "the Materials Project"}, {"formula": "Nb", "share_of_atoms": 0.25}], "energy_above_that_mixture_meV_per_atom": 49}, "notes_on_the_results": {"notes": ["No lower state came from starting with parallel or opposed spins."]}, "run_times": {"relaxation_and_ground_state": ["The learned potential PET-MAD, first guess at the structure, which DFT may not use (4 atoms): 11 s on 4 vCPUs (AMD EPYC).", "r²SCAN single point, 17 runs: from 4 s (4 atoms, 486 k-points, light settings) to 13 s (8 atoms, 256 k-points, spin-polarised, light settings) on 4 vCPUs (AMD EPYC), summing to 2.3 min.", "r²SCAN relaxation (4 atoms, 576 k-points, 4 steps): 9 s on 4 vCPUs (AMD EPYC).", "r²SCAN relaxation (4 atoms, 3,150 k-points, 5 steps): 15 s on 16 vCPUs (Intel Xeon).", "r²SCAN single point with band energies (4 atoms, 648 k-points, bands at 306 k-points): 10 s on 4 vCPUs (AMD EPYC).", "Together these used 15 vCPU-minutes."]}}